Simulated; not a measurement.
{"film": "amorphous In–Ga–Zn oxide (In:Ga:Zn = 2:2:1)", "defect": "one added H", "series": "Added H atoms in amorphous In–Ga–Zn oxide (In:Ga:Zn = 2:2:1), from site to site", "method": "Plane-wave PAW DFT in our DFT code, at the one k-point (¼, ¼, ¼) and at the film's own fixed lattice. r²SCAN found the structures, with the middle of a smooth cutoff at 330 eV in the searches and then at 540 eV. HSE06, DD-PBE0 and HISS are single points at those structures, at 510 eV. DD-PBE0 has 1/ε∞ = 0.278 of exact exchange, by the film's calculated ε∞, and HISS is a double range-separated hybrid. An even number of electrons was relaxed without spin, and then tested for a lower magnetic state in r²SCAN, but in the hybrids only at saddles with a narrow gap. \"HSE06, relaxed\" is no single point, but has each structure converged again in HSE06. At each charge DFT relaxed starting structures about the site, and for a full shell that stayed there a learned potential proposed more. The lowest form at the site was taken, which needn't be the lowest in the cell. Where hops were searched, it then settled, step by step, into any lower minimum that it reaches with its electrons kept, either over less than 0.2 eV or, if that minimum is no hop away, by a way no higher than its lowest hop. Values are for the settled form unless they say otherwise. H was searched throughout one sphere, of radius 3.5 Å about an O, so its forms lie at different places. At +1 it's a hydroxyl. At −1 it was searched as H⁻ on metal, and separately as a hydroxyl beside two electrons that metals trap within 4.2 Å of the H, and a level takes the lower of those in each method unless it says otherwise. That second search mostly began by drawing two metals together as the O between them made way. It had no learned potential, hops or settling, so how fast its form arises is unknown, and charge 0 wasn't started from it. A hop moves an O or H by over 1.5 Å to another site, or changes what an H is bonded to. It keeps any trapped electrons at every minimum and saddle on its way, and in r²SCAN has a barrier back of at least 0.15 eV. Its barrier is r²SCAN's highest saddle over the start, with no zero-point energy or correction for images. Where it has several, those within 0.1 eV of that one were tested too, and some lower ones, as where its prefactor is large. Its rate adds the waiting time over any of them that lengthens the wait by a quarter or more in some method. An untested one may still be the slowest. A rate is along that one way, and counts no time in any minimum but the start. A hop's end may fall further. A single hop may be undone, so these aren't the activation energies of diffusion. Climbing-image nudged elastic bands (NEBs) ran towards the likeliest neighbouring minima. A saddle was sought at each hump, and any that converged was relaxed down both sides, until saddles, or NEBs with no hump, joined the two ends, or a few rounds had run. The lowest hops found are given, with each sort of end in turn. Rates are from harmonic transition-state theory with quantum modes and no thermal expansion, times Skodje and Truhlar's tunnelling factor for a parabolic barrier. A prefactor is one saddle's rate divided by exp(−barrier/kT), so it includes the zero-point energy, which the barrier leaves out. Every method's rate has r²SCAN's prefactor, in which any other mode within 15 cm⁻¹ of zero counts as 15. The modes are the whole cell's, at the lower cutoff. Structures and charges are r²SCAN's. In, Ga and Zn count as bonded to O within 2.65, 2.35 and 2.5 Å, and to H within 2.45, 2.2 and 2.25. A bond to O is broken or made if it passes that by 0.15 Å on both sides. Coordinates are in Å from the O, the vacant site, the H or the middle of two H.", "film's_making": "The film is modelled by 8 cubic, periodic and stoichiometric cells of 168 atoms, with no surface and no hydrogen of their own. A learned potential cooled each from a melt, at 10 K/ps from 1,900 to 700 K, at no pressure. r²SCAN relaxed the cells to zero pressure, though a cube keeps a shear stress of about 1 GPa, and aged them: it put a vacancy (neutral, and +2) or a proton at each O, or a hydride beside each metal atom, relaxed, undid that and relaxed again, and kept any form that was over 0.04 eV lower with no O–O or metal–metal bond. A wider search can still find lower ones. A sputtered or ALD film isn't made so, and its structure may differ.", "known_errors": "At 34 sites r²SCAN's search was repeated with twice the effort and another seed. Of their 50 lowest barriers, 37 stayed within 0.05 eV. The rest moved by a median of 24%, and three several-fold, mostly as the defect began in another form. At the full cutoff and with opposite finite differences, 12 hops' r²SCAN prefactors moved by 0.08 of a decade (root mean square; 20%), but the harmonic approximation itself wasn't tested. Converged again in cells eight times as large, in r²SCAN at the lower cutoff, 61 barriers moved by 0.10 eV (root mean square; 12% of their mean), and most where the defect rearranges the film widely. Nine more had saddles whose filled level lay over r²SCAN's conduction edge or within 0.3 eV of it, and at least four of those ionised. Even with their electrons kept at the defect, the nine fell by 25% on average (17% in HSE06 at those structures), and two by over 75%. At the same structures, 31 r²SCAN barriers differed in VASP by 0.05 eV (root mean square; 6%). Against the RPA at the same structures, 36 barriers of defects with H were on average 12% lower in r²SCAN, and 7 to 8% in HSE06 and DD-PBE0, while HISS's scattered by 12%. For 24 of bare vacancies, the root mean square difference was 5% in HSE06 and DD-PBE0, 10% in r²SCAN and 14% in HISS. ", "lab_check": "We found no measurement of single hops in a film, or of H⁻'s, so only H⁺'s long-range diffusion was tested. For H⁺ in crystalline In₂O₃, HSE06's diffusivity at 450 °C was 6 times the measured one, within our bar of 30 times, but its activation energy was 44% (0.21 eV) too high, which misses our bar of 25%. In amorphous InGaZnO₄, HSE06's diffusivity (a geometric mean of eight cells) was off from four measured ones by a factor of 12 (from the logarithms' root mean square), within the bar of 30, being about 12 times too low at 100 °C and 19 times too high at 400. Its activation energy was 54% (0.44 eV) over the slope through those four, which misses the bar of 25%, and the other methods' were 46 to 68% over. The search was widened after the first comparison, in which HSE06 had a factor of 14 and 61%. The four are from one study, by way of a later paper's figure, of films rich in H whose ratio we took to be 1:1:1, and don't lie on one line: deuterium's slope up to 200 °C is 0.89 eV, and H's from 300 °C is 1.29. In crystalline ZnO, where we set no bar as measured slopes disagree, HSE06's diffusivity at 300 °C was about 85 times two measured ones, which traps may lower. Models of films' anneals and transistors' drift that were built on like calculations have missed their tests against measurements.", "cell": {"atoms": "In28 Ga28 Zn14 O98", "side_Å": 13.07, "film's_density_g/cm³": 5.88}, "site": "cell 4, site 80, an O that was chosen at random, apart from its cell's others", "charges": [{"charge": "+1", "start": {"hydrogen_is": "a hydroxyl", "hydrogen": [{"nearest_O_Å": 0.988, "next_O_Å": 1.91, "between_those_O_Å": 2.84, "nearest_O's_metals": "Ga at 1.99 Å (4 O), In at 2.24 Å (6 O), In at 2.25 Å (6 O)", "Bader_charge_e": 0.62}]}, "search": "33 relaxations at neighbouring places, 78 NEBs and 101 saddles", "hops": [{"hop": "the proton moves to another O", "saddles_on_the_way": 1, "H_moves_Å": [0.83], "film's_change": {"furthest_move": "Ga by 0.16 Å"}, "saddle": {"its_unstable_mode_moves_most": "H", "hydrogen": [{"nearest_O_Å": 1.228, "next_O_Å": 1.26, "between_those_O_Å": 2.48, "nearest_O's_metals": "Ga at 1.94 Å (4 O), In at 2.21 Å (6 O), In at 2.21 Å (6 O)", "Bader_charge_e": 0.62}], "atoms_within_3.5_Å_of_the_moving_H_xyz": "H 0.00 0.00 0.00; O -0.67 -0.81 -0.64; O 0.78 0.70 0.69; Ga -0.18 2.26 1.03; In 0.25 -2.56 0.35; O 2.08 -1.64 0.47; O 1.81 -0.26 -2.07; In 2.79 0.46 -0.22; O -1.03 2.59 -0.59; Ga -2.49 -1.39 -0.28; O -0.35 -1.38 2.50; In -0.38 -0.56 -2.81; In 1.68 -0.52 2.45; Ga -1.78 -0.17 2.45; O -1.36 1.63 2.34; O -3.01 -0.30 1.07", "imaginary_wavenumber_cm⁻¹": 982}, "end": {"hydrogen_is": "a hydroxyl", "hydrogen": [{"nearest_O_Å": 1.009, "next_O_Å": 1.7, "between_those_O_Å": 2.71, "nearest_O's_metals": "Ga at 1.88 Å (4 O), In at 2.25 Å (6 O), In at 2.38 Å (6 O)", "Bader_charge_e": 0.63}]}, "end_over_the_start_eV": {"r²SCAN": 0.03, "HSE06": 0.0, "DD-PBE0": 0.0, "HISS": 0.0, "HSE06, relaxed": 0.0}, "barrier_eV": {"r²SCAN": 0.19, "HSE06": 0.21, "DD-PBE0": 0.23, "HISS": 0.29, "HSE06, relaxed": 0.21}, "barrier's_range_across_methods": {"eV": 0.1, "percent_of_their_mean": 44}, "zero-point_change_eV": -0.13, "rates": {"100 °C": {"prefactor_THz": 230.0, "log10_of_the_rate_per_second": {"r²SCAN": 11.7, "HSE06": 11.5, "DD-PBE0": 11.3, "HISS": 10.4, "HSE06, relaxed": 11.5}, "range_in_decades": 1.4, "H's_rate_over_D's": 3.4}, "250 °C": {"prefactor_THz": 73.0, "log10_of_the_rate_per_second": {"DD-PBE0": 11.7, "HISS": 11.0}, "range_in_decades": 0.6, "H's_rate_over_D's": 2.5}, "400 °C": {"prefactor_THz": 41.0, "log10_of_the_rate_per_second": {"HISS": 11.4}, "H's_rate_over_D's": 2.1}}, "notes": ["No rate is given where the highest saddle counted, with its zero-point energy, is under 2kT, or where it would pass kT/h, as the theory then fails."]}, {"hop": "the proton moves to another O", "saddles_on_the_way": 1, "H_moves_Å": [1.7], "film's_change": {"furthest_move": "O by 0.24 Å"}, "saddle": {"its_unstable_mode_moves_most": "H", "hydrogen": [{"nearest_O_Å": 1.245, "next_O_Å": 1.32, "between_those_O_Å": 2.56, "nearest_O's_metals": "Ga at 1.96 Å (4 O), Ga at 1.99 Å (4 O), Zn at 2.25 Å (4 O)", "Bader_charge_e": 0.61}], "atoms_within_3.5_Å_of_the_moving_H_xyz": "H 0.00 0.00 0.00; O 0.00 1.24 0.04; O 0.05 -1.31 -0.07; Ga 0.88 1.44 1.77; In 0.55 -1.38 -2.20; O 2.06 0.11 1.67; Ga -1.66 -2.11 0.32; Ga 0.90 2.06 -1.54; O -2.09 -1.04 1.73; O -1.57 -0.97 -2.25; Zn -1.93 2.39 0.21; O 1.00 0.76 -2.87; O -0.40 0.87 3.01; O 2.75 -1.00 -1.37; Ga -0.81 -0.93 3.07; In 1.14 -3.11 1.04", "imaginary_wavenumber_cm⁻¹": 1271}, "end": {"hydrogen_is": "a hydroxyl", "hydrogen": [{"nearest_O_Å": 0.982, "next_O_Å": 2.22, "between_those_O_Å": 3.17, "nearest_O's_metals": "Ga at 2.03 Å (4 O), Ga at 2.05 Å (4 O), Zn at 2.26 Å (4 O)", "Bader_charge_e": 0.61}]}, "end_over_the_start_eV": {"r²SCAN": 0.38, "HSE06": 0.37, "DD-PBE0": 0.37, "HISS": 0.37, "HSE06, relaxed": 0.37}, "barrier_eV": {"r²SCAN": 0.79, "HSE06": 0.85, "DD-PBE0": 0.89, "HISS": 1.01, "HSE06, relaxed": 0.85}, "barrier's_range_across_methods": {"eV": 0.22, "percent_of_their_mean": 25}, "zero-point_change_eV": -0.15, "rates": {"100 °C": {"prefactor_THz": 1900.0, "log10_of_the_rate_per_second": {"r²SCAN": 4.6, "HSE06": 3.8, "DD-PBE0": 3.3, "HISS": 1.7, "HSE06, relaxed": 3.8}, "range_in_decades": 2.9, "H's_rate_over_D's": 6.9}, "250 °C": {"prefactor_THz": 330.0, "log10_of_the_rate_per_second": {"r²SCAN": 6.9, "HSE06": 6.3, "DD-PBE0": 6.0, "HISS": 4.8, "HSE06, relaxed": 6.3}, "range_in_decades": 2.1, "H's_rate_over_D's": 3.5}, "400 °C": {"prefactor_THz": 150.0, "log10_of_the_rate_per_second": {"r²SCAN": 8.3, "HSE06": 7.8, "DD-PBE0": 7.5, "HISS": 6.6, "HSE06, relaxed": 7.8}, "range_in_decades": 1.6, "H's_rate_over_D's": 2.6}}}, {"hop": "the proton moves to another O", "saddles_on_the_way": 1, "H_moves_Å": [1.81], "film's_change": {"furthest_move": "In by 0.35 Å", "bonds_broken": "1 In–O"}, "saddle": {"its_unstable_mode_moves_most": "H", "hydrogen": [{"nearest_O_Å": 1.177, "next_O_Å": 1.35, "between_those_O_Å": 2.49, "nearest_O's_metals": "Ga at 2.02 Å (4 O), In at 2.17 Å (5 O), In at 2.22 Å (6 O)", "Bader_charge_e": 0.62}], "atoms_within_3.5_Å_of_the_moving_H_xyz": "H 0.00 0.00 0.00; O -1.05 -0.49 0.21; O 1.16 0.30 -0.62; In -1.20 -0.20 -1.93; O 1.56 -1.15 1.68; In -0.28 -2.04 1.61; O 0.53 1.36 2.21; In 2.32 1.06 1.15; O -0.56 1.98 -2.28; In 2.59 -1.37 -0.94; Ga -2.94 -0.90 0.80; In 1.55 1.01 -2.69; O 0.33 -0.63 -3.26; O -1.52 3.01 0.66", "imaginary_wavenumber_cm⁻¹": 1098}, "end": {"hydrogen_is": "a hydroxyl", "hydrogen": [{"nearest_O_Å": 0.981, "next_O_Å": 1.96, "between_those_O_Å": 2.89, "nearest_O's_metals": "In at 2.22 Å (6 O), In at 2.25 Å (6 O), In at 2.28 Å (5 O)", "Bader_charge_e": 0.61}]}, "end_over_the_start_eV": {"r²SCAN": 0.35, "HSE06": 0.3, "DD-PBE0": 0.29, "HISS": 0.25, "HSE06, relaxed": 0.27}, "barrier_eV": {"r²SCAN": 0.91, "HSE06": 0.92, "DD-PBE0": 0.94, "HISS": 1.0, "HSE06, relaxed": 0.91}, "barrier's_range_across_methods": {"eV": 0.09, "percent_of_their_mean": 10}, "zero-point_change_eV": -0.15, "rates": {"100 °C": {"prefactor_THz": 1800.0, "log10_of_the_rate_per_second": {"r²SCAN": 3.0, "HSE06": 2.8, "DD-PBE0": 2.5, "HISS": 1.7, "HSE06, relaxed": 3.0}, "range_in_decades": 1.3, "H's_rate_over_D's": 5.8}, "250 °C": {"prefactor_THz": 370.0, "log10_of_the_rate_per_second": {"r²SCAN": 5.8, "HSE06": 5.7, "DD-PBE0": 5.5, "HISS": 4.9, "HSE06, relaxed": 5.8}, "range_in_decades": 0.9, "H's_rate_over_D's": 3.2}, "400 °C": {"prefactor_THz": 180.0, "log10_of_the_rate_per_second": {"r²SCAN": 7.4, "HSE06": 7.3, "DD-PBE0": 7.2, "HISS": 6.7, "HSE06, relaxed": 7.5}, "range_in_decades": 0.7, "H's_rate_over_D's": 2.5}}}], "notes": ["It also shifts to and from a neighbouring place, over less than 0.2 eV and with too low a barrier back to count as a hop."]}, {"charge": "−1", "start": {"hydrogen_is": "H on metal", "hydrogen": [{"nearest_O_Å": 2.58, "its_metals": "In at 1.86 Å (5 O), In at 2.00 Å (5 O)", "Bader_charge_e": -0.48}]}, "search": "22 relaxations at neighbouring places, 13 NEBs and 18 saddles", "ionising": "It can give electrons to the conduction band, as it becomes a hydroxyl. In r²SCAN the lowest such way found has its top 0.99 eV over the start. That is only an upper bound, and has no rate, since the band lies well over its true edge at this k-point.", "hops": "None with a converged saddle and its electrons trapped all the way was found within about 2.5 eV, which doesn't show that there is none."}], "note_on_the_runs": "A run of rough relaxations has up to four, with the time of all and the steps of the longest.", "run_times": ["rough r²SCAN relaxations of a search, in our DFT code, 16 runs (169 atoms): 106 to 529 s each on 8 vCPUs (AMD EPYC).", "rough r²SCAN bands, with their saddles and descents, in our DFT code, 91 runs (169 atoms): 173 to 2,652 s each on 8 vCPUs (AMD EPYC, Intel Xeon).", "r²SCAN saddle search and single point, in our DFT code, 4 runs (169 atoms): 254 to 425 s each on 8 vCPUs (AMD EPYC).", "single points in HSE06, DD-PBE0, HISS, with the search for lower states, in our DFT code, 6 runs (169 atoms): 44 to 72 s each on one H200.", "HSE06 saddle search and single point, in our DFT code, 3 runs (169 atoms): 31 to 33 s each on one H200.", "r²SCAN relaxation and single point, in our DFT code, 3 runs (169 atoms): 262 to 338 s each on 8 vCPUs (AMD EPYC).", "HSE06 relaxation and single point, in our DFT code, 3 runs (169 atoms): 21 to 28 s each on one H200.", "the whole cell's rough r²SCAN force constants, by finite differences, in our DFT code, 4 runs (169 atoms): 174 to 209 s each on one H200."]}